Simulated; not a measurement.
{"formula": "FeBO3", "space_group": "R-3c", "property": "electric field gradients and quadrupole couplings", "method": {"name": "r²SCAN+U (U = 2.5 eV on Fe)", "program": "dft", "known_error": "In our tests on 74 crystals, none a known magnet or with a U, 83 quadrupole couplings lay typically 10% from the measured ones, but small ones can be far off, and in four salts with nearly degenerate d orbitals Fe's Mössbauer splittings were mostly 1.6 to 3 times too large."}, "notes": ["The gradients are for atoms at rest. Vzz is the tensor's principal value of largest size. A coupling is the size of eQVzz/h, for the isotope's tabulated quadrupole moment Q (Stone, IAEA, INDC(NDS)-0833, 2021).", "The gradients are those of the magnetic state, whose order, uneven filling of the orbitals or slight distortion can give a site a gradient or an asymmetry that the structure's symmetry forbids. Where it makes a site's atoms differ, the largest is given. An NQR line leaves out the hyperfine field of that order, which would split it.", "The remaining notes are on the crystal's structure and ground state.", "In our tests on oxides, the gap in r²SCAN with a U missed measured ones by 0.5 eV on average, and was about as often too wide as too narrow.", "r²SCAN+U can choose the wrong magnetic order, or give one to a crystal that really has none."], "values": {"sites": {"Fe": {"Vzz_1e21_V_per_m2": -2.12, "asymmetry": 0.0}, "B": {"Vzz_1e21_V_per_m2": 2.79, "asymmetry": 0.0, "Vzz_axis": "along c", "isotope": "11B", "quadrupole_coupling_size_MHz": 2.74, "highest_NQR_line_MHz": 1.37}, "O": {"Vzz_1e21_V_per_m2": -7.42, "asymmetry": 0.3, "isotope": "17O", "quadrupole_coupling_size_MHz": 4.59, "highest_NQR_line_MHz": 1.35}}}, "structure": {"cell": {"a": 4.633, "c": 14.535}, "sites": [["Fe", "6b", 0, 0, 0], ["B", "6a", 0, 0, 0.25], ["O", "18e", 0.2972, 0, 0.25]], "relaxed_in": "r²SCAN+U (U = 2.5 eV on Fe)", "starting_structure": "a measured one from the Crystallography Open Database"}, "ground_state": {"method": "r²SCAN+U", "program": "dft", "energy_above_hull_meV_per_atom": 0, "magnetic_order": "antiferromagnetic"}, "notes_on_the_results": {"notes": ["By Löwdin's projections, B's p orbital along the axis of Vzz holds 0.51 electrons, and the two across it 0.64 each on average. These counts move charge from anions to cations, so they compare only between sites with like neighbours, and to about 0.03 electron. So small an imbalance says little about the gradient."]}, "run_times": {"this_property": ["r²SCAN+U single point with electric field gradients (10 atoms, 448 k-points, spin-polarised): 38 s on 4 vCPUs (Intel Xeon).", "r²SCAN+U single point (10 atoms, 448 k-points, spin-polarised): 44 s on 4 vCPUs (Intel Xeon).", "Together these used 5.5 vCPU-minutes."]}}